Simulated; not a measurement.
{"step": "SiF2N(CH3)2* → SiFN(CH3)2* + F*", "face": "tetragonal MoSi₂(112)", "about": "Part of a network of reactions for the thermal atomic layer deposition of MoSi2 on itself. The slab was cut from the crystal at rev-vdW-DF2's lattice (a = 3.215, c = 7.867 Å), and is 8.3 Å thick, with its lowest 57% of atoms held and Si outermost. In rev-vdW-DF2 it had the lowest surface energy of 19 endings of 9 low-index faces that aren't polar, each in its smallest cell, at chemical potentials midway between those of the film's equilibria with its two neighbouring solids. In rev-vdW-DF2's tests of this slab with Cl, CO and an adatom, a finer k-mesh than the energies' moved an energy of adsorption by up to 0.02 eV (1.8%), a wider cell (where the site was the same) by 0.03 eV (2.3%), and more held layers by 0.09 eV (7.4%), where the percentages are of those energies' mean size. Its outer atoms shift off their symmetric places, in patterns that lie within 0.02 eV a cell of one another. The film is taken to be this form of the crystal, though it may grow in another, or be amorphous.", "method": "Plane-wave PAW DFT in our DFT code. rev-vdW-DF2 made the structures and vibrations, from starts that learned potentials proposed, and r²SCAN+rVV10, optB88-vdW and RPBE are single points on those structures. optB88-vdW is close kin to rev-vdW-DF2, so their agreement shows little, and RPBE has no dispersion, so it binds large fragments too weakly. A star marks what is adsorbed. Each fragment is alone in its cell on a clean face, where a film that grows is crowded and rough. Energies are electronic, with no zero-point energy unless they say so. The slab is Mo24Si60, with its lowest 48 atoms held, in a cell of 1.24 nm² by 25 Å, with a dipole correction. Its k-mesh is 2×2 shifted for structures and 3×3 for energies, which are extrapolated from a Gaussian smearing of 0.2 eV. Each energy had a search for lower electronic states. rev-vdW-DF2's also tested for a magnet, and the other methods have spin only where it found one. Wavenumbers are with the slab held still, so by the reduced mass the stretch of a bond to one of its atoms is too low, by up to about half where that atom is much the lighter. Reactants and products are each at their lowest found, and apart, from runs that aren't among those timed here. Atoms count as bonded within 1.22 times the sum of their covalent radii plus 0.1 Å, and hollows of different stacking aren't told apart.", "search": "The learned potential PET-MAD began 18 scans and 40 guesses with the bonds half made, and refined the lowest, which it also tried at 24 other places. Another learned potential climbed from 32 copies of the lowest tops. DFT tried 2 of the lowest paths, and a lower one may exist. Moves between sites and conformers are taken to be faster than the step. One calculator jumped between all these structures, which is the likely cause of any warning on its trajectory's energy.", "known_errors": ["Against 15 barriers of small molecules on Ru, Rh, Ir and NiAl, derived from measurements (three are those of functionals that match molecular beams, one of them RPBE), the mean absolute error was 0.41 eV (46% of the mean size) in rev-vdW-DF2, 0.50 (55%) in r²SCAN+rVV10, 0.35 (39%) in optB88-vdW and 0.16 (18%) in RPBE. On average rev-vdW-DF2 put the 7 from the gas 0.56 eV (77%) too low, the 5 splittings on the surface 0.29 eV (31%) too low and the 3 recombinations 0.28 eV (22%) too high. In rev-vdW-DF2, 29 differences between them of over 0.2 eV (0.87 on average) were 58% off, and 86% had the right sign. So rev-vdW-DF2 missed our pass mark (0.2 eV and 25%, with differences under 50% off and 85% right in sign). RPBE met it. Trends between faces are barely tested. No measured case had a halogen, a precursor or a large ligand, or was on Mo or a silicide.", "A random 162 steps were searched again on PET-MAD alone, about three times as hard and from another seed. In rev-vdW-DF2 its top was over 0.1 eV lower (about 14% of a typical barrier) in 24, and that much higher in 11. Only 10 of the lower ones were converged saddles that lead to the products, and those were at most 0.5 eV lower.", "As a test of the program alone, VASP made r²SCAN+rVV10 single points on the same structures for 1099 steps of smaller fragments without spin. Its barriers differed from our DFT code's by a mean 0.004 eV (0.6% of their mean size), and by at most 0.03."], "outcome": "The top is a saddle that was converged on DFT's forces, with a negative curvature along its mode. DFT relaxations from its two sides gave the structures before and after it. Those could stop at 0.05 eV/Å, so either may be a shelf and no true minimum.", "top_above_the_reactants_eV": {"rev-vdW-DF2": 0.71, "r²SCAN+rVV10": 0.84, "optB88-vdW": 0.75, "RPBE": 0.65, "range": "0.19 eV, 26% of their mean size (0.13 eV without RPBE)"}, "reaction_energy_eV": {"rev-vdW-DF2": 0.22, "r²SCAN+rVV10": 0.26, "optB88-vdW": 0.2, "RPBE": 0.13, "range": "0.13 eV, 64% of their mean size (0.06 eV without RPBE)", "signs": "agree"}, "rates": {"about": "By transition-state theory, at kT/h over the highest in free energy of the top and the two sides, with no tunnelling, diffusion or count of equivalent paths. Where two fragments meet, a constant is per site, and is to be multiplied by both coverages. The adsorbate's atoms vibrate harmonically on a rigid slab, with imaginary modes and those under 50 cm⁻¹ raised to that, which understates the entropy of what is loosely bound.", "°C": [200, 300, 400], "forward": {"rev-vdW-DF2_zero_point_change_to_the_top_eV": -0.04, "rev-vdW-DF2_prefactor_over_the_top_at_300_°C_per_s": "5.2e+12", "log10_rate_constant_per_s": {"rev-vdW-DF2": [5.5, 6.8, 7.8], "r²SCAN+rVV10": [4.2, 5.7, 6.8], "optB88-vdW": [5.2, 6.5, 7.5], "RPBE": [6.2, 7.4, 8.2], "range": [2.0, 1.7, 1.4], "range_without_RPBE": [1.3, 1.1, 1.0]}}, "backward": {"rev-vdW-DF2_zero_point_change_to_the_top_eV": -0.01, "rev-vdW-DF2_prefactor_over_the_top_at_300_°C_per_s": "5.2e+12", "log10_rate_constant_per_s": {"rev-vdW-DF2": [7.6, 8.5, 9.1], "r²SCAN+rVV10": [6.7, 7.8, 8.5], "optB88-vdW": [7.0, 8.0, 8.7], "RPBE": [7.2, 8.2, 8.9], "range": [0.9, 0.7, 0.6], "range_without_RPBE": [0.9, 0.7, 0.6]}}}, "in_rev-vdW-DF2": {"apart": {"SiF2N(CH3)2*": "N to 1 Si; Si to 1 Mo and 1 Si", "SiFN(CH3)2*": "N to 1 Si; Si to 1 Mo and 3 Si", "F*": "F to 1 Si"}, "along_the_path": {"before": {"eV_against_the_top_on_the_structures_mesh": -0.67, "parting_Si10–F12_Å": 1.63, "bonded": "N to 1 Si; Si to 1 Mo and 2 Si"}, "top": {"eV_against_the_top_on_the_structures_mesh": 0.0, "parting_Si10–F12_Å": 1.98, "bonded": "N to 1 Si; Si to 1 Mo and 3 Si; F to 1 Si"}, "after": {"eV_against_the_top_on_the_structures_mesh": -0.62, "parting_Si10–F12_Å": 3.12, "bonded": "N to 1 Si; Si to 1 Mo and 2 Si; F to 1 Si"}}, "at_the_top": {"bonds_to_the_slab_Å": {"N5–Si(s)": [2.07], "Si10–Mo(s)": [2.38], "Si10–Si(s)": [2.68, 2.73, 2.8], "F12–Si(s)": [1.89]}, "own_bonds_Å": {"C1–N5": 1.49, "N5–C6": 1.49, "N5–Si10": 1.86, "Si10–F11": 1.61, "Si10–F12": 1.98}, "bader_charge_e": -0.66, "bader_charges_e": {"C1": 0.28, "N5": -1.48, "C6": 0.28, "Si10": 1.8, "F11": -0.85, "F12": -0.88}, "work_function_eV": {"clean": 4.58, "with_it": 3.87}, "d_band_centre_of_the_bonded_atoms_when_clean_eV": -0.28, "largest_move_of_a_slab_atom_Å": 0.29, "wavenumbers_cm-1": "171i 78 85 99 152 178 188 206 224 233 266 302 309 385 410 478 549 829 877 1006 1077 1097 1145 1209 1388 1414 1423 1429 1442 1449 2925 2934 2998 3009 3012 3021", "structure_Å": "C1 0.00 0.00 2.75; H2 -0.48 -0.14 3.73; H3 1.04 0.34 2.90; H4 0.01 -0.96 2.22; N5 -0.75 1.01 1.96; C6 -0.85 2.28 2.72; H7 -1.38 3.03 2.12; H8 0.16 2.65 2.94; H9 -1.40 2.12 3.67; Si10 -2.33 0.40 1.18; F11 -3.42 0.97 2.22; F12 -2.83 -1.42 1.77; Si(s) 0.08 1.31 0.09; Mo(s) -1.96 -0.01 -1.13; Si(s) -2.76 2.43 -0.51; Si(s) -3.20 -1.88 -0.02"}}, "notes_on_the_results": {"doubts": ["SiFN(CH3)2* moves an atom of the slab by 1.57 Å, so it doesn't simply lie on the face as that was cut."]}, "run_times": ["a search for a fragment's poses with the learned potential PET-MAD (96 atoms): 599 s on 16 vCPUs (AMD EPYC).", "a search for a step's saddles with the learned potential PET-MAD (96 atoms): 518 s on 16 vCPUs (AMD EPYC).", "rev-vdW-DF2 search for a saddle and its ends in our DFT code, with the learned potential PET-MAD choosing the steps (96 atoms): 707 s on 16 vCPUs (AMD EPYC).", "rev-vdW-DF2 relaxation of a slab in our DFT code (84 atoms): 23 s on 16 vCPUs (AMD EPYC).", "rev-vdW-DF2 single point on a slab in our DFT code, with a search for lower electronic states, 3 runs (84 to 96 atoms): 16 to 215 s each on 16 vCPUs (AMD EPYC).", "r²SCAN+rVV10 single point on a slab in our DFT code, with a search for lower electronic states, 2 runs (84 to 96 atoms): 92 to 177 s each on 16 vCPUs (AMD EPYC).", "optB88-vdW single point on a slab in our DFT code, with a search for lower electronic states, 2 runs (84 to 96 atoms): 29 to 66 s each on 16 vCPUs (AMD EPYC).", "RPBE single point on a slab in our DFT code, with a search for lower electronic states, 2 runs (84 to 96 atoms): 41 to 52 s each on 16 vCPUs (AMD EPYC).", "searches for saddles and their ends with a learned potential, and not DFT (96 atoms): 23 s on one shared H100.", "rev-vdW-DF2 force constants of an adsorbate by finite differences in our DFT code, 2 runs (96 atoms): 575 to 599 s each on 16 vCPUs (AMD EPYC)."]}